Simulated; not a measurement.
{"series": "ZnO with 2n In on cation sites and n cation vacancies, in a cell of 48 formula units, stress-free", "what_changes": "the number n", "about": "These values are gathered from the members' own records, and the series may have further members that aren't given here. A pair of members is compared in the methods that have both. The methods disagree on it if two put it in opposite orders, each by more than any stated margin, and it's otherwise too close to tell if one is within that margin. Signs are counted likewise. A percentage is null where the mean size is within the margin. Agreement between methods doesn't show that they're right.", "quantities": [{"quantity": "the rock salt phase's energy over the wurtzite phase's, in meV per formula unit", "methods_and_checks": ["DFT, from structures that the learned potential PET-MAD proposed. Each semilocal functional has its own relaxations, and any other method is a single point on those of r²SCAN+rVV10. Rock salt's cations are always quasi-random. The nearest checks against measurements follow, for r²SCAN+rVV10. The dopant's share past which rock salt is lower than wurtzite, against where it first appears in films: 33% off on 4 values (mark 25%). This missed our marks. It's 49% against 35 to 40% in AlScN, 37% against 58% in ZnMgO, and 19% against 30% in AlCrN."], "members": [{"member": "n = 0 (Zn48O48)", "r²SCAN+rVV10": 151.7, "r²SCAN": 205.9, "PBEsol": 224.2, "LDA": 216.7, "HSE06": 263.4, "RPA@r²SCAN": 161.8}, {"member": "n = 1 (Zn45In2O48)", "r²SCAN+rVV10": 109.1, "r²SCAN": 162.2, "PBEsol": 181.3, "LDA": 170.8, "HSE06": 218.6}, {"member": "n = 2 (Zn42In4O48)", "r²SCAN+rVV10": 75.5, "r²SCAN": 127.1, "PBEsol": 145.4, "LDA": 132.1, "HSE06": 183.5}, {"member": "n = 3 (Zn39In6O48)", "r²SCAN+rVV10": 42.0, "r²SCAN": 90.9, "PBEsol": 107.0, "LDA": 92.5, "HSE06": 145.3}], "agreement": {"margin": 2.0, "all methods": {"on_each_member's_sign": {"agree": 4, "disagree": 0}, "on_each_pair's_order": {"agree": 6, "disagree": 0}}, "r²SCAN against r²SCAN+rVV10": {"on_each_member's_sign": {"agree": 4, "disagree": 0}, "on_each_pair's_order": {"agree": 6, "disagree": 0}, "mean_difference": 52.0, "mean_absolute_difference_as_percent_of_the_mean_size": 54.9, "mean_absolute_difference_in_changes_between_members_as_percent_of_their_mean_size": 4.8}, "PBEsol against r²SCAN+rVV10": {"on_each_member's_sign": {"agree": 4, "disagree": 0}, "on_each_pair's_order": {"agree": 6, "disagree": 0}, "mean_difference": 69.9, "mean_absolute_difference_as_percent_of_the_mean_size": 73.9, "mean_absolute_difference_in_changes_between_members_as_percent_of_their_mean_size": 6.8}, "LDA against r²SCAN+rVV10": {"on_each_member's_sign": {"agree": 4, "disagree": 0}, "on_each_pair's_order": {"agree": 6, "disagree": 0}, "mean_difference": 58.5, "mean_absolute_difference_as_percent_of_the_mean_size": 61.8, "mean_absolute_difference_in_changes_between_members_as_percent_of_their_mean_size": 13.4}, "HSE06 against r²SCAN+rVV10": {"on_each_member's_sign": {"agree": 4, "disagree": 0}, "on_each_pair's_order": {"agree": 6, "disagree": 0}, "mean_difference": 108.0, "mean_absolute_difference_as_percent_of_the_mean_size": 114.3, "mean_absolute_difference_in_changes_between_members_as_percent_of_their_mean_size": 7.4}}}, {"quantity": "the wurtzite phase's gap, in eV", "methods_and_checks": ["DFT, from structures that the learned potential PET-MAD proposed. Each semilocal functional has its own relaxations, and any other method is a single point on those of r²SCAN+rVV10. The gap counts a defect's level. The nearest checks against measurements follow. The HSE06 gap, against AlScN, AlBN, AlYN and ZnMgO films: 12% off on 13 values (mark 10%); the changes are 39% off; 7 of 8 go the right way. This missed our marks."], "members": [{"member": "n = 0 (Zn48O48)", "r²SCAN+rVV10": 1.21, "r²SCAN": 1.26, "PBEsol": 0.72, "LDA": 0.81, "HSE06": 2.57, "G₀W₀@r²SCAN": 3.09}, {"member": "n = 1 (Zn45In2O48)", "r²SCAN+rVV10": 0.94, "r²SCAN": 0.95, "PBEsol": 0.41, "LDA": 0.52, "HSE06": 2.21}, {"member": "n = 2 (Zn42In4O48)", "r²SCAN+rVV10": 1.06, "r²SCAN": 1.08, "PBEsol": 0.56, "LDA": 0.64, "HSE06": 2.34}, {"member": "n = 3 (Zn39In6O48)", "r²SCAN+rVV10": 0.97, "r²SCAN": 1.0, "PBEsol": 0.48, "LDA": 0.55, "HSE06": 2.22}], "agreement": {"margin": 0.03, "all methods": {"on_each_member's_sign": {"agree": 4, "disagree": 0}, "on_each_pair's_order": {"agree": 5, "disagree": 0, "too_close_to_tell": 1}}, "r²SCAN against r²SCAN+rVV10": {"on_each_member's_sign": {"agree": 4, "disagree": 0}, "on_each_pair's_order": {"agree": 5, "disagree": 0, "too_close_to_tell": 1}, "mean_difference": 0.0275, "mean_absolute_difference_as_percent_of_the_mean_size": 2.6, "mean_absolute_difference_in_changes_between_members_as_percent_of_their_mean_size": 14.4}, "PBEsol against r²SCAN+rVV10": {"on_each_member's_sign": {"agree": 4, "disagree": 0}, "on_each_pair's_order": {"agree": 5, "disagree": 0, "too_close_to_tell": 1}, "mean_difference": -0.502, "mean_absolute_difference_as_percent_of_the_mean_size": 48.1, "mean_absolute_difference_in_changes_between_members_as_percent_of_their_mean_size": 14.4}, "LDA against r²SCAN+rVV10": {"on_each_member's_sign": {"agree": 4, "disagree": 0}, "on_each_pair's_order": {"agree": 5, "disagree": 0, "too_close_to_tell": 1}, "mean_difference": -0.415, "mean_absolute_difference_as_percent_of_the_mean_size": 39.7, "mean_absolute_difference_in_changes_between_members_as_percent_of_their_mean_size": 6.7}, "HSE06 against r²SCAN+rVV10": {"on_each_member's_sign": {"agree": 4, "disagree": 0}, "on_each_pair's_order": {"agree": 5, "disagree": 0, "too_close_to_tell": 1}, "mean_difference": 1.29, "mean_absolute_difference_as_percent_of_the_mean_size": 123.4, "mean_absolute_difference_in_changes_between_members_as_percent_of_their_mean_size": 37.8}}}, {"quantity": "the barrier to uniform reversal by the layered hexagonal structure, in meV per formula unit", "methods_and_checks": ["DFT, from structures that the learned potential PET-MAD proposed. Each semilocal functional has its own relaxations, and any other method is a single point on those of r²SCAN+rVV10. A barrier is its top over the starting state, so it leaves out the larger climb from any lower structure on the way. Barriers have no measured values. The nearest checks against measurements follow, for r²SCAN+rVV10. The steepest slope of a uniform reversal's energy against its polarisation, in stress-free cells, against alloy films' coercive fields: 4.0 times as large on 9 values (mark 50%). This missed our marks. In clamped AlScN it's 6 times. Films switch by nuclei and moving walls. That slope's relative changes, against those of coercive fields: the changes are 39% off; 12 of 14 go the right way. This met our marks."], "members": [{"member": "n = 0 (Zn48O48)", "r²SCAN+rVV10": 107.6, "r²SCAN": 118.8, "PBEsol": 121.7, "LDA": 124.4, "HSE06": 131.2, "RPA@r²SCAN": 106.7}, {"member": "n = 1 (Zn45In2O48)", "r²SCAN+rVV10": 84.6, "r²SCAN": 94.8, "PBEsol": 98.3, "LDA": 100.0, "HSE06": 105.6}, {"member": "n = 2 (Zn42In4O48)", "r²SCAN+rVV10": 67.4, "r²SCAN": 76.9, "PBEsol": 80.6, "LDA": 81.6, "HSE06": 87.4}, {"member": "n = 3 (Zn39In6O48)", "r²SCAN+rVV10": 53.5, "r²SCAN": 62.0, "PBEsol": 64.6, "LDA": 65.3, "HSE06": 70.3}], "agreement": {"margin": 2.0, "all methods": {"on_each_member's_sign": {"agree": 4, "disagree": 0}, "on_each_pair's_order": {"agree": 6, "disagree": 0}}, "r²SCAN against r²SCAN+rVV10": {"on_each_member's_sign": {"agree": 4, "disagree": 0}, "on_each_pair's_order": {"agree": 6, "disagree": 0}, "mean_difference": 9.85, "mean_absolute_difference_as_percent_of_the_mean_size": 12.6, "mean_absolute_difference_in_changes_between_members_as_percent_of_their_mean_size": 4.9}, "PBEsol against r²SCAN+rVV10": {"on_each_member's_sign": {"agree": 4, "disagree": 0}, "on_each_pair's_order": {"agree": 6, "disagree": 0}, "mean_difference": 13.0, "mean_absolute_difference_as_percent_of_the_mean_size": 16.6, "mean_absolute_difference_in_changes_between_members_as_percent_of_their_mean_size": 5.3}, "LDA against r²SCAN+rVV10": {"on_each_member's_sign": {"agree": 4, "disagree": 0}, "on_each_pair's_order": {"agree": 6, "disagree": 0}, "mean_difference": 14.6, "mean_absolute_difference_as_percent_of_the_mean_size": 18.6, "mean_absolute_difference_in_changes_between_members_as_percent_of_their_mean_size": 9.0}, "HSE06 against r²SCAN+rVV10": {"on_each_member's_sign": {"agree": 4, "disagree": 0}, "on_each_pair's_order": {"agree": 6, "disagree": 0}, "mean_difference": 20.3, "mean_absolute_difference_as_percent_of_the_mean_size": 26.0, "mean_absolute_difference_in_changes_between_members_as_percent_of_their_mean_size": 11.9}}}, {"quantity": "the barrier on the lowest free path found, in meV per formula unit", "methods_and_checks": ["DFT, from structures that the learned potential PET-MAD proposed. Each semilocal functional has its own relaxations, and any other method is a single point on those of r²SCAN+rVV10. A barrier is its top over the starting state, so it leaves out the larger climb from any lower structure on the way. On a free path the rows of atoms needn't reverse in step, so its barrier depends on the cell's size. The main method is r²SCAN+rVV10. The other methods have only the saddle that is highest in the main one. Barriers have no measured values. The nearest checks against measurements follow, for r²SCAN+rVV10. The steepest slope of a uniform reversal's energy against its polarisation, in stress-free cells, against alloy films' coercive fields: 4.0 times as large on 9 values (mark 50%). This missed our marks. In clamped AlScN it's 6 times. Films switch by nuclei and moving walls. That slope's relative changes, against those of coercive fields: the changes are 39% off; 12 of 14 go the right way. This met our marks."], "members": [{"member": "n = 0 (Zn48O48)", "r²SCAN+rVV10": 66.9, "r²SCAN": 61.9, "PBEsol": 59.8, "LDA": 67.2, "HSE06": 55.7}, {"member": "n = 1 (Zn45In2O48)", "r²SCAN+rVV10": 54.0, "r²SCAN": 48.4, "PBEsol": 46.5, "LDA": 53.6, "HSE06": 40.7}, {"member": "n = 2 (Zn42In4O48)", "r²SCAN+rVV10": 46.6, "r²SCAN": 42.1, "PBEsol": 40.3, "LDA": 46.7, "HSE06": 36.1}, {"member": "n = 3 (Zn39In6O48)", "note": "Its own record lists a doubt. In LDA no saddle was found near the free path's top, so it has no value there.", "r²SCAN+rVV10": 43.2, "r²SCAN": 43.6, "PBEsol": 42.1, "HSE06": 48.0}], "agreement": {"margin": 2.0, "all methods": {"on_each_member's_sign": {"agree": 4, "disagree": 0}, "on_each_pair's_order": {"agree": 4, "disagree": 2}}, "r²SCAN against r²SCAN+rVV10": {"on_each_member's_sign": {"agree": 4, "disagree": 0}, "on_each_pair's_order": {"agree": 5, "disagree": 0, "too_close_to_tell": 1}, "mean_difference": -3.68, "mean_absolute_difference_as_percent_of_the_mean_size": 7.4, "mean_absolute_difference_in_changes_between_members_as_percent_of_their_mean_size": 23.6}, "PBEsol against r²SCAN+rVV10": {"on_each_member's_sign": {"agree": 4, "disagree": 0}, "on_each_pair's_order": {"agree": 5, "disagree": 0, "too_close_to_tell": 1}, "mean_difference": -5.5, "mean_absolute_difference_as_percent_of_the_mean_size": 10.4, "mean_absolute_difference_in_changes_between_members_as_percent_of_their_mean_size": 25.5}, "HSE06 against r²SCAN+rVV10": {"on_each_member's_sign": {"agree": 4, "disagree": 0}, "on_each_pair's_order": {"agree": 4, "disagree": 2}, "mean_difference": -7.55, "mean_absolute_difference_as_percent_of_the_mean_size": 18.9, "mean_absolute_difference_in_changes_between_members_as_percent_of_their_mean_size": 70.1}, "LDA against r²SCAN+rVV10": {"on_each_member's_sign": {"agree": 3, "disagree": 0}, "on_each_pair's_order": {"agree": 3, "disagree": 0}, "mean_difference": 0.0, "mean_absolute_difference_as_percent_of_the_mean_size": 0.5, "mean_absolute_difference_in_changes_between_members_as_percent_of_their_mean_size": 3.4}}}, {"quantity": "the polarisation that reverses by the layered hexagonal structure, in μC/cm²", "methods_and_checks": ["DFT, from structures that the learned potential PET-MAD proposed. Each semilocal functional has its own relaxations, and any other method is a single point on those of r²SCAN+rVV10. The nearest checks against measurements follow, for r²SCAN+rVV10. The polarisation, against the remanent one of AlScN, AlBN, AlYN, AlGdN, GaScN and ZnMgO films: 7% off on 15 values (mark 10%); the changes are 37% off; 6 of 6 go the right way. This met our marks."], "members": [{"member": "n = 0 (Zn48O48)", "r²SCAN+rVV10": 85.4, "r²SCAN": 84.9, "PBEsol": 85.6, "LDA": 88.3}, {"member": "n = 1 (Zn45In2O48)", "r²SCAN+rVV10": 82.0, "r²SCAN": 81.7, "PBEsol": 82.9, "LDA": 85.0}, {"member": "n = 2 (Zn42In4O48)", "r²SCAN+rVV10": 77.2, "r²SCAN": 77.5, "PBEsol": 78.6, "LDA": 80.4}, {"member": "n = 3 (Zn39In6O48)", "r²SCAN+rVV10": 65.8, "r²SCAN": 66.4, "PBEsol": 68.0, "LDA": 69.4}], "agreement": {"margin": 0.3, "all methods": {"on_each_member's_sign": {"agree": 4, "disagree": 0}, "on_each_pair's_order": {"agree": 6, "disagree": 0}}, "r²SCAN against r²SCAN+rVV10": {"on_each_member's_sign": {"agree": 4, "disagree": 0}, "on_each_pair's_order": {"agree": 6, "disagree": 0}, "mean_difference": 0.025, "mean_absolute_difference_as_percent_of_the_mean_size": 0.5, "mean_absolute_difference_in_changes_between_members_as_percent_of_their_mean_size": 6.1}, "PBEsol against r²SCAN+rVV10": {"on_each_member's_sign": {"agree": 4, "disagree": 0}, "on_each_pair's_order": {"agree": 6, "disagree": 0}, "mean_difference": 1.17, "mean_absolute_difference_as_percent_of_the_mean_size": 1.5, "mean_absolute_difference_in_changes_between_members_as_percent_of_their_mean_size": 10.2}, "LDA against r²SCAN+rVV10": {"on_each_member's_sign": {"agree": 4, "disagree": 0}, "on_each_pair's_order": {"agree": 6, "disagree": 0}, "mean_difference": 3.18, "mean_absolute_difference_as_percent_of_the_mean_size": 4.1, "mean_absolute_difference_in_changes_between_members_as_percent_of_their_mean_size": 3.6}}}]}